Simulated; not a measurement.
{"series": "C between two crystals of NiSi(010)", "what_changes": "its amount", "about": "These values are gathered from the members' own records, and the series may have further members that aren't given here. A pair of members is compared in the methods that have both. The methods disagree on it if two put it in opposite orders, each by more than any stated margin, and it's otherwise too close to tell if one is within that margin. Signs are counted likewise. A percentage is null where the mean size is within the margin. Agreement between methods doesn't show that they're right.", "quantities": [{"quantity": "the specific resistance at 300 K, in fΩ m²", "methods_and_checks": ["Landauer transmission at zero bias between perfect leads, by plane-wave DFT, with every method on one structure. The value is 1/G − (1/G₁ + 1/G₂)/2, where G₁ and G₂ are the ballistic conductances of the two leads alone. A join with foreign atoms is in the lowest form that was found with the conductors' faces free to rearrange, and not as a process would leave it. Leads of one conductor are aligned or twinned, so their clean join has no ordinary grain boundary and little or no resistance, whereas two conductors' has its own. Its values can differ twofold between nearly tied forms, or between repeats. This method missed its lab check. On sharp joins of 27 pairs of elemental metals, the main method differed from the resistances measured in cold, mostly sputtered multilayers by a factor of 1.8 on average, with 16 too high, and several off by over threefold. A magnet counted by a quarter of the sum of its two spins' resistances. Without the 4 pairs that mix most in those samples the mean factor was 1.6. Where two pairs' measurements differ by over 75%, it ordered them rightly 83% of the time. Through a layer of h-BN it was many orders of magnitude under the one measurement, whose transferred sheet may not have been in clean contact. We found no usable measurement for a conducting liner, a residue or a compound's join."], "members": [{"member": "about 3 C atoms per nm²", "note": "It has 3.5 per nm². From the bottom up, the repeat's layers of atoms around the C are 4 Ni + 4 Si / 4 Ni + 4 Si / 3 Ni + 3 Si + 2 C / 4 Ni + 4 Si / 4 Ni + 4 Si, with 1.6, 1.7, 1.7 and 1.6 Å between their mean heights. Those foreign atoms have 1 bond to each other. The plane there that the fewest bonds between the leads' atoms cross has 76% as many as in the lower crystal, counting a bond as fading from 2.33 to 2.6 Å. Other forms, in r²SCAN: 0.82 (0.07 J/m² higher) and 0.834 (0.10 J/m² higher).", "r²SCAN": 1.09, "PBEsol": 1.05, "LAK": 1.11}, {"member": "about 7.5 C atoms per nm²", "note": "It has 7.0 per nm². From the bottom up, the repeat's layers of atoms around the C are 4 Ni + 4 Si / 4 Ni + 4 Si / 4 C + 4 Si / 4 Ni / 4 Ni + 4 Si / 4 Ni + 4 Si, with 1.6, 1.7, 0.6, 1.5 and 1.7 Å between their mean heights. The plane there that the fewest bonds between the leads' atoms cross has 32% as many as in the lower crystal, counting a bond as fading from 2.33 to 2.6 Å. Other forms, in r²SCAN: 2.58 (0.06 J/m² higher) and 2.24 (0.11 J/m² higher).", "r²SCAN": 3.05, "PBEsol": 2.81, "LAK": 3.22}, {"member": "about 12 C atoms per nm²", "note": "It has 12.3 per nm². From the bottom up, the repeat's layers of atoms around the C are 4 Ni + 4 Si / 4 Ni + 4 Si / 3 Ni + 3 Si + 1 C / 6 C + 2 Ni + 2 Si (over 0.7 Å) / 4 Ni + 4 Si / 4 Ni + 4 Si, with 1.6, 1.6, 1.6, 1.7 and 1.6 Å between their mean heights. Those foreign atoms have 6 bonds to each other. The plane there that the fewest bonds between the leads' atoms cross has 40% as many as in the lower crystal, counting a bond as fading from 2.33 to 2.6 Å. Other forms, in r²SCAN: 2.05 (0.03 J/m² higher) and 1.87 (0.13 J/m² higher).", "r²SCAN": 2.16, "PBEsol": 2.08, "LAK": 2.24}], "agreement": {"margin": 0.02, "all methods": {"on_each_member's_sign": {"agree": 3, "disagree": 0}, "on_each_pair's_order": {"agree": 3, "disagree": 0}}, "PBEsol against r²SCAN": {"on_each_member's_sign": {"agree": 3, "disagree": 0}, "on_each_pair's_order": {"agree": 3, "disagree": 0}, "mean_difference": -0.12, "mean_absolute_difference_as_percent_of_the_mean_size": 5.7, "mean_absolute_difference_in_changes_between_members_as_percent_of_their_mean_size": 10.2}, "LAK against r²SCAN": {"on_each_member's_sign": {"agree": 3, "disagree": 0}, "on_each_pair's_order": {"agree": 3, "disagree": 0}, "mean_difference": 0.09, "mean_absolute_difference_as_percent_of_the_mean_size": 4.3, "mean_absolute_difference_in_changes_between_members_as_percent_of_their_mean_size": 7.7}}}, {"quantity": "the least work of separation that was found, with the foreign atoms free to take either face, in J/m²", "methods_and_checks": ["Plane-wave DFT, at 0 K, with the other methods as single points. A join with foreign atoms is in the lowest form that was found with the conductors' faces free to rearrange, and not as a process would leave it. Leads of one conductor are aligned or twinned, so their clean join has no ordinary grain boundary and little or no resistance, whereas two conductors' has its own. Its values can differ twofold between nearly tied forms, or between repeats. The work of separation is the least that was found for a cut at the join, with the foreign atoms free to take any place on either face, so a fast crack may need more. The leads' atoms only relax after each such move, though that can rebuild a face. None comes from or goes to the bulk on parting, so the faces keep any vacancies of the join. Works of adhesion missed our lab check, on 12 similar pairs, nearly all with Cu. Clean cells at 0 K differed from the measurements, most of which were made hot, by 99% of their size on average (10 too high)."], "members": [{"member": "about 3 C atoms per nm²", "note": "It has 3.5 per nm². From the bottom up, the repeat's layers of atoms around the C are 4 Ni + 4 Si / 4 Ni + 4 Si / 3 Ni + 3 Si + 2 C / 4 Ni + 4 Si / 4 Ni + 4 Si, with 1.6, 1.7, 1.7 and 1.6 Å between their mean heights. Those foreign atoms have 1 bond to each other. The plane there that the fewest bonds between the leads' atoms cross has 76% as many as in the lower crystal, counting a bond as fading from 2.33 to 2.6 Å. On parting, 1 Si of the leads moved by over 1 Å (up to 3.0), and the work includes whatever that rebuilding gains.", "r²SCAN": 3.44, "PBEsol": 3.65, "RPBE": 2.75}, {"member": "about 7.5 C atoms per nm²", "note": "It has 7.0 per nm². From the bottom up, the repeat's layers of atoms around the C are 4 Ni + 4 Si / 4 Ni + 4 Si / 4 C + 4 Si / 4 Ni / 4 Ni + 4 Si / 4 Ni + 4 Si, with 1.6, 1.7, 0.6, 1.5 and 1.7 Å between their mean heights. The plane there that the fewest bonds between the leads' atoms cross has 32% as many as in the lower crystal, counting a bond as fading from 2.33 to 2.6 Å.", "r²SCAN": 2.44, "PBEsol": 2.68, "RPBE": 1.89}, {"member": "about 12 C atoms per nm²", "note": "It has 12.3 per nm². From the bottom up, the repeat's layers of atoms around the C are 4 Ni + 4 Si / 4 Ni + 4 Si / 3 Ni + 3 Si + 1 C / 6 C + 2 Ni + 2 Si (over 0.7 Å) / 4 Ni + 4 Si / 4 Ni + 4 Si, with 1.6, 1.6, 1.6, 1.7 and 1.6 Å between their mean heights. Those foreign atoms have 6 bonds to each other. The plane there that the fewest bonds between the leads' atoms cross has 40% as many as in the lower crystal, counting a bond as fading from 2.33 to 2.6 Å. On parting, 2 Ni + 1 Si of the leads moved by over 1 Å (up to 2.2), and the work includes whatever that rebuilding gains.", "r²SCAN": 2.57, "PBEsol": 2.75, "RPBE": 1.96}], "agreement": {"margin": 0.05, "all methods": {"on_each_member's_sign": {"agree": 3, "disagree": 0}, "on_each_pair's_order": {"agree": 3, "disagree": 0}}, "PBEsol against r²SCAN": {"on_each_member's_sign": {"agree": 3, "disagree": 0}, "on_each_pair's_order": {"agree": 3, "disagree": 0}, "mean_difference": 0.21, "mean_absolute_difference_as_percent_of_the_mean_size": 7.5, "mean_absolute_difference_in_changes_between_members_as_percent_of_their_mean_size": 6.0}, "RPBE against r²SCAN": {"on_each_member's_sign": {"agree": 3, "disagree": 0}, "on_each_pair's_order": {"agree": 3, "disagree": 0}, "mean_difference": -0.617, "mean_absolute_difference_as_percent_of_the_mean_size": 21.9, "mean_absolute_difference_in_changes_between_members_as_percent_of_their_mean_size": 14.0}}}]}